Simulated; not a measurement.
{"series": "Adatoms on Ru(0001) with Ti in a quarter of its top layer", "what_changes": "the adatom", "about": "These values are gathered from the members' own records, and the series may have further members that aren't given here. A pair of members is compared in the methods that have both. The methods disagree on it if two put it in opposite orders, each by more than any stated margin, and it's otherwise too close to tell if one is within that margin. Signs are counted likewise. A percentage is null where the mean size is within the margin. Agreement between methods doesn't show that they're right.", "quantities": [{"quantity": "barrier for hopping, in the easiest direction, in eV", "methods_and_checks": ["Plane-wave PAW in the DFT code. Sites and paths were searched on a learned potential that was corrected to each member's first method, and were converged in every semilocal one, while any hybrid's values are single points. A barrier for hopping is the highest saddle on the lowest route that was found from the adatom's lowest site to a copy of it, less that site's energy. On flat faces, mostly of metals, r²SCAN+rVV10's barriers have a median error of 26% against 87 measurements, which misses our mark of 20%. No strained, capped, alloyed or partly covered metal was among them."], "members": [{"member": "Co", "r²SCAN+rVV10": 0.646, "PBEsol": 0.677, "RPBE": 0.594}, {"member": "Cu", "r²SCAN+rVV10": 0.417, "PBEsol": 0.424, "RPBE": 0.344}, {"member": "Mo", "r²SCAN+rVV10": 1.605, "PBEsol": 1.575, "RPBE": 1.484}, {"member": "Ru", "r²SCAN+rVV10": 0.701, "PBEsol": 0.732, "RPBE": 0.645}, {"member": "W", "r²SCAN+rVV10": 1.82, "PBEsol": 1.768, "RPBE": 1.685}], "agreement": {"margin": 0.02, "all methods": {"on_each_member's_sign": {"agree": 5, "disagree": 0}, "on_each_pair's_order": {"agree": 10, "disagree": 0}}, "PBEsol against r²SCAN+rVV10": {"on_each_member's_sign": {"agree": 5, "disagree": 0}, "on_each_pair's_order": {"agree": 10, "disagree": 0}, "mean_difference": -0.0026, "mean_absolute_difference_as_percent_of_the_mean_size": 2.9, "mean_absolute_difference_in_changes_between_members_as_percent_of_their_mean_size": 6.0}, "RPBE against r²SCAN+rVV10": {"on_each_member's_sign": {"agree": 5, "disagree": 0}, "on_each_pair's_order": {"agree": 10, "disagree": 0}, "mean_difference": -0.0874, "mean_absolute_difference_as_percent_of_the_mean_size": 8.4, "mean_absolute_difference_in_changes_between_members_as_percent_of_their_mean_size": 6.1}}}, {"quantity": "adsorption energy, in eV", "methods_and_checks": ["Plane-wave PAW in the DFT code. Sites and paths were searched on a learned potential that was corrected to each member's first method, and were converged in every semilocal one, while any hybrid's values are single points. An adsorption energy is from the clean slab and the free atom, and is negative where the atom binds. Against 26 measured adsorption energies of metal atoms, nearly all on metals, r²SCAN+rVV10's median error is 26% (0.53 eV; always guessing the measured median gives 15%), and it binds too strongly in 21. That misses our mark of 10%."], "members": [{"member": "Co", "r²SCAN+rVV10": -4.371, "PBEsol": -5.101, "RPBE": -3.855}, {"member": "Cu", "r²SCAN+rVV10": -3.863, "PBEsol": -3.828, "RPBE": -3.0}, {"member": "Mo", "r²SCAN+rVV10": -5.548, "PBEsol": -6.577, "RPBE": -5.254}, {"member": "Ru", "r²SCAN+rVV10": -5.684, "PBEsol": -6.687, "RPBE": -5.202}, {"member": "W", "r²SCAN+rVV10": -7.382, "PBEsol": -8.171, "RPBE": -6.817}], "agreement": {"margin": 0.02, "all methods": {"on_each_member's_sign": {"agree": 5, "disagree": 0}, "on_each_pair's_order": {"agree": 9, "disagree": 1}}, "PBEsol against r²SCAN+rVV10": {"on_each_member's_sign": {"agree": 5, "disagree": 0}, "on_each_pair's_order": {"agree": 10, "disagree": 0}, "mean_difference": -0.703, "mean_absolute_difference_as_percent_of_the_mean_size": 13.4, "mean_absolute_difference_in_changes_between_members_as_percent_of_their_mean_size": 28.8}, "RPBE against r²SCAN+rVV10": {"on_each_member's_sign": {"agree": 5, "disagree": 0}, "on_each_pair's_order": {"agree": 9, "disagree": 1}, "mean_difference": 0.544, "mean_absolute_difference_as_percent_of_the_mean_size": 10.1, "mean_absolute_difference_in_changes_between_members_as_percent_of_their_mean_size": 14.6}}}]}